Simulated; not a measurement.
{"formula": "SrMn2(PO4)2", "space_group": "P-1", "property": "orbital make-up of the electronic states", "method": {"name": "r²SCAN+U (U = 1.7 eV on Mn), with Löwdin's projections of the states", "program": "our DFT code", "known_error": "In our tests on eleven compounds of Cr to Ni, VASP's U, which acts on other orbitals than our DFT code's, gave the d states 1 to 9 points more of the valence edge, in one made the lowest empty state another band's, and moved the d states' centre up by up to 0.4 eV and the anion's p down by up to 0.6 in the five where those were compared, while another choice of orbitals often changes a share by 10 to 60% of itself."}, "notes": ["Our DFT code projects the states on free atoms' orbitals, made orthogonal by Löwdin's method, and our own script averages over energy, so counts and shares are approximate.", "A shell's centre is the mean energy of the middle 80% of its filled states, over all its element's atoms, and its marks are the means around their 10% and 90% points. Its count includes its share of the bonds, so a formally empty shell has one too.", "What a shell has below the lowest energy that is counted, as in the 2s bands of N, O and F, is left out, so its count can be short.", "Energies are from the valence-band top, and states are counted down to −12 eV. A shell may have gaps between its marks, so its centre is a mean and needn't be a level. Weight in a distant band can pull a mark far out, and the centre too.", "The U lowers the filled states of the shell that it acts on and raises the empty ones, so these figures depend on its size.", "The shares of the highest filled and the lowest empty state are means over any states that are degenerate with them. Those within 0.3 eV can differ, since a flatter band nearby can outweigh that state.", "The empty d shell of Sr is projected on for the shares, and not for the counts.", "The d shell of Sr is wide enough to take in part of the neighbours' states, so its weight in the filled states can be too high.", "The remaining notes are on the crystal's structure and ground state.", "In our tests on oxides of divalent Mn or Ni, the gap in r²SCAN with a U was mostly too narrow, by up to 1.8 eV.", "r²SCAN+U can choose the wrong magnetic order, or give one to a crystal that really has none."], "caution": "Some of these results are doubtful; see the notes after them.", "structure": {"cell": {"a": 8.863, "b": 9.179, "c": 9.051, "alpha": 69.04, "beta": 89.92, "gamma": 89.34}, "sites": [["Sr", "2i", 0.2405, 0.198, 0.3172], ["Sr", "2i", 0.2637, 0.6141, 0.8951], ["Mn", "2i", 0.1042, 0.7423, 0.483], ["Mn", "2i", 0.216, 0.9006, 0.1138], ["Mn", "2i", 0.2635, 0.383, 0.6225], ["Mn", "2i", 0.424, 0.0083, 0.7459], ["P", "2i", 0.074, 0.5315, 0.2721], ["P", "2i", 0.0802, 0.9529, 0.7318], ["P", "2i", 0.4269, 0.2186, 0.9656], ["P", "2i", 0.4383, 0.7466, 0.5502], ["O", "2i", 0.0655, 0.8087, 0.6823], ["O", "2i", 0.0763, 0.9632, 0.2981], ["O", "2i", 0.0931, 0.3985, 0.4397], ["O", "2i", 0.0949, 0.4389, 0.7641], ["O", "2i", 0.1165, 0.8931, 0.9084], ["O", "2i", 0.1533, 0.4749, 0.1529], ["O", "2i", 0.1502, 0.6795, 0.2805], ["O", "2i", 0.2018, 0.0629, 0.6314], ["O", "2i", 0.3116, 0.6234, 0.5903], ["O", "2i", 0.3278, 0.1064, 0.0988], ["O", "2i", 0.3809, 0.2073, 0.8057], ["O", "2i", 0.3907, 0.8852, 0.402], ["O", "2i", 0.4151, 0.383, 0.9633], ["O", "2i", 0.4077, 0.8426, 0.9938], ["O", "2i", 0.4089, 0.3229, 0.469], ["O", "2i", 0.4532, 0.7999, 0.6936]], "relaxed_in": "r²SCAN+U (U = 1.7 eV on Mn)", "starting_structure": "a calculated one from the Materials Project"}, "values": {"filled_shells": {"Mn 3d": {"electrons_per_atom": 5.2, "centre_eV": -2.29, "lower_mark_eV": -4.9, "upper_mark_eV": -0.6}, "P 3p": {"electrons_per_atom": 1.0, "centre_eV": -6.03, "lower_mark_eV": -6.9, "upper_mark_eV": -3.4}, "O 2p": {"electrons_per_atom": 5.1, "centre_eV": -3.83, "lower_mark_eV": -7.1, "upper_mark_eV": -1.5}}, "shares_within_0.3_eV_of_the_valence_band_top_percent": {"Mn 3d": 53, "O 2p": 42, "P 3p": 1, "the rest": 4}, "shares_within_0.3_eV_of_the_conduction_band_bottom_percent": {"Mn 3d": 11, "O 2p": 3, "Sr 4d": 1, "the rest": 85}, "shares_of_the_highest_filled_state_percent": {"Mn 3d": 51, "O 2p": 45, "P 3p": 1, "the rest": 4}, "shares_of_the_lowest_empty_state_percent": {"Mn 3d": 9, "O 2p": 1, "Sr 4d": 1, "the rest": 88}}, "ground_state": {"method": "r²SCAN+U", "program": "our DFT code", "energy_above_hull_meV_per_atom": 0, "magnetic_order": "ferrimagnetic"}, "notes_on_the_results": {"notes": ["The rest of the states lies in shells that aren't named, such as most elements' outer s, or in no orbital, as between the atoms. At the conduction-band bottom it is so large that the named shells are a poor description. Most metals' empty p shells aren't projected on, so their neighbours' counts and shares take in part of that weight.", "The remaining notes are on the crystal's structure and ground state.", "Its opposed Mn moments are equal, as in an antiferromagnet, and it counts as ferrimagnetic only because no symmetry relates their sites."]}, "run_times": {"this_property": ["Our DFT code, r²SCAN+U single point with density of states, 2 runs (52 atoms, 3×3×3 k-mesh, 7×7×7 k-mesh for the density of states, spin-polarised): 9.1 to 9.7 min each on 16 vCPUs (AMD EPYC).", "Of these, the runs added for the analysis of the shells (methods run: r²SCAN+U) used 2.6 vCPU-hours.", "Of these, the runs added for the analysis of the band edges (methods run: r²SCAN+U) used 2.4 vCPU-hours.", "A calculation may also rest on runs that weren't added for it."]}}